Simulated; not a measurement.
{"property": "how strain changes a point defect's energies", "host": "hcp Ru", "formula": "Ru", "defect": "Sb on a site of Ru", "symbol": "Sb_Ru", "method": "Plane-wave PAW DFT, in a supercell of 96 sites with 6×6×6 k-points, Methfessel–Paxton smearing of 0.2 eV and the defect's own symmetry, at 0 K and without vibrations, dispersion or spin–orbit coupling. It started on that site and was rattled and relaxed, and no other site was searched. PBEsol relaxed the atoms to 0.005 eV/Å without strain, and to 0.01 at each strain of the series. r²SCAN and RPBE each moved the atoms again, without strain. Each method has its own lattice and elastic constants, and its cutoff's middle is 390 eV in PBEsol, 450 eV in r²SCAN and 390 eV in RPBE. Each relaxed cell was searched for lower electronic states of that symmetry. A strained one starts from the unstrained structure and magnetic order, so another form may come lower under strain. Dipoles come from the stress less the perfect supercell's, averaged over the defect's own symmetry.", "known_error": "On about 4×4×4 k-points the main method (PBEsol, or RPBE in Fe, Co and Ni) missed 63 measured volumes of solutes and vacancies in elemental metals by just over 25% of their mean size on average, with every clear sign right, which narrowly fails a mark that was set beforehand. It was worst in iron and for both vacancies that were checked, whose contractions came out about twice the measured ones. No compound was checked. The series' departures from straight lines depend on the k-mesh, and are unsure.", "definitions": "Strain and stress are positive in tension. The conventional cell's a lies along x and its b in the plane of x and y, and tensors are listed as xx, yy, zz, yz, xz and xy. The elastic dipole is minus the formation energy's slope in the strain, with the atoms' chemical potentials fixed. The relaxation volume is that energy's slope in the pressure, where 1 Å³ is 6.24 meV/GPa. It's the crystal's change of volume at a fixed number of sites. An atom's listed neighbours are only its nearest, and may leave out bonds that are over about a tenth longer. Under biaxial strain the crystal is a film on the named plane with a free face, and under uniaxial stress a bar along the named direction with free sides, both by linear elasticity.", "notes": ["In this host the slopes under biaxial strain or uniaxial stress may depend on the k-mesh. In three of eight repeats on a finer k-mesh in non-cubic metals, a single defect's slope under biaxial strain or uniaxial stress moved by 12 to 17%, while its volume held."], "host_crystal": {"space_group": "P6_3/mmc", "a_b_c_Å": {"PBEsol": [2.691, 2.691, 4.247], "r²SCAN": [2.704, 2.704, 4.262], "RPBE": [2.734, 2.734, 4.312]}, "volume_per_atom_Å3": {"PBEsol": 13.32, "r²SCAN": 13.49, "RPBE": 13.96}, "bulk_modulus_GPa": {"PBEsol": 347, "r²SCAN": 338, "RPBE": 296}, "elastic_constants_in_PBEsol_GPa": {"C11": 630, "C12": 203, "C13": 189, "C33": 711, "C44": 209, "C66": 214}}, "structure_in_PBEsol": {"point_group_within_0.04_Å": "-6m2", "in_words": "One Sb has 12 Ru at 2.70 to 2.75 Å, and lies on a site of Ru, which in the perfect crystal has 12 neighbours at a mean 2.66 Å.", "nearest_atoms_Å": ["Sb 0.00 0.00 0.00", "Ru 1.38 -0.79 2.18", "Ru 1.38 -0.79 -2.18", "Ru 0.00 1.59 2.18", "Ru -1.38 -0.79 2.18", "Ru 0.00 1.59 -2.18", "Ru -1.38 -0.79 -2.18", "Ru -1.39 2.38 0.00", "Ru -2.75 0.01 0.00", "Ru 1.36 -2.39 0.00", "Ru 2.75 0.01 0.00", "Ru -1.36 -2.39 0.00", "Ru 1.39 2.38 0.00"]}, "Bader_charges_and_volumes_in_PBEsol": "Sb +0.50 e and 14.6 Å³", "elastic_dipole_eV": {"PBEsol": [10.9, 10.9, 15.9, 0.0, 0.0, 0.0], "r²SCAN": [10.8, 10.8, 16.0, 0.0, 0.0, 0.0], "RPBE": [10.1, 10.1, 14.7, 0.0, 0.0, 0.0]}, "relaxation_volume_Å3": {"PBEsol": 5.7, "r²SCAN": 5.9, "RPBE": 6.2}, "slopes_of_the_formation_energy": {"meV_per_%_of_biaxial_strain": {"(0 0 1)": {"PBEsol": -134, "r²SCAN": -130, "RPBE": -126}}, "meV_per_%_of_strain_under_uniaxial_stress": {"[1 0 0]": {"PBEsol": -49, "r²SCAN": -48, "RPBE": -47}}}, "agreement_of_the_methods": "Each of the defect's volumes and slopes has 3 methods. Of the 3 that aren't close to zero, they agree on every sign, and their range is a median 6% of the largest size.", "series_in_PBEsol": {"hydrostatic_pressure": {"volume_change_%": [-1.5, 0.0, 1.5], "pressure_GPa": [5.41, 0.0, -5.01], "defect": {"change_in_formation_energy_meV": [188, 0, -185], "mean_distance_from_Sb_to_its_12_nearest_Ru_Å": [2.709, 2.725, 2.741]}}, "biaxial_strain_on_(0 0 1)": {"strain_%": [-2.0, -1.0, 0.0, 1.0, 2.0], "stress_GPa": [-16.55, -7.79, 0.0, 6.87, 12.88], "volume_change_per_unit_strain": 1.47, "defect": {"change_in_formation_energy_meV": [273, 135, 0, -136, -277], "mean_distance_from_Sb_to_its_12_nearest_Ru_Å": [2.695, 2.71, 2.725, 2.741, 2.757]}}, "uniaxial_stress_along_[1 0 0]": {"strain_%": [-1.0, 0.0, 1.0], "stress_GPa": [-5.65, 0.0, 5.15], "volume_change_per_unit_strain": 0.54, "defect": {"change_in_formation_energy_meV": [48, 0, -51], "mean_distance_from_Sb_to_its_12_nearest_Ru_Å": [2.72, 2.725, 2.731]}}}, "run_times": ["PBEsol relaxation, in the DFT code (96 atoms): 36 s on 32 vCPUs (AMD EPYC).", "PBEsol relaxation and search for lower states of the perfect supercell, in the DFT code (96 atoms): 78 s on 32 vCPUs (AMD EPYC).", "PBEsol relaxation and search for lower states, in the DFT code (96 atoms): 313 s on 32 vCPUs (AMD EPYC).", "PBEsol relaxations and searches for lower states under strain of the perfect supercell, in the DFT code, 3 runs (96 atoms): 152 to 347 s each on 32 vCPUs (AMD EPYC).", "PBEsol relaxations and searches for lower states under strain, in the DFT code, 3 runs (96 atoms): 769 to 1,392 s each on 32 vCPUs (AMD EPYC).", "r²SCAN relaxation and search for lower states of the perfect supercell, in the DFT code (96 atoms): 107 s on 32 vCPUs (AMD EPYC).", "r²SCAN relaxation and search for lower states, in the DFT code (96 atoms): 590 s on 32 vCPUs (AMD EPYC).", "RPBE relaxation and search for lower states of the perfect supercell, in the DFT code (96 atoms): 71 s on 32 vCPUs (AMD EPYC).", "RPBE relaxation and search for lower states, in the DFT code (96 atoms): 419 s on 32 vCPUs (AMD EPYC)."]}